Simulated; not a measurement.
{"material": "amorphous Sn₇₁Mg₂₉ oxide", "nominal_atomic_percent": {"Mg": 10.7, "O": 63.1, "Sn": 26.2}, "how_its_cells_were_made": "The learned potential PET-MAD-S 1.6 cooled 6 melts of about 99 atoms (starting temperature 3300 to 3800 K) at 73 to 240 K/ps, with its pressure corrected to DFT's, to 45% of their starting temperature, and then to 300 K in a few ps. VASP, in r²SCAN+rVV10 without spin, then relaxed each glass's atoms and volume at 0 K. Springs kept the hot anions from pairing. So fast a quench leaves more disorder than a real glass has, and the composition may really crystallise or unmix.", "cell": "Number 5 of 6. One cell's values scatter about the glass's.", "atoms_in_the_cell": {"Mg": 10, "O": 62, "Sn": 26}, "structure": {"method": "A learned potential's quench, last relaxed in r²SCAN+rVV10 by our DFT code.", "cubic_cell_side_angstrom": 10.67, "positions_angstrom": {"Mg": [[1.16, 6.61, 7.43], [6.21, 2.36, 5.5], [9.48, 9.39, 0.63], [7.67, 8.76, 6.42], [1.28, 1.02, 9.96], [9.85, 8.34, 4.29], [5.69, 8.35, 8.18], [8.91, 2.53, 0.91], [5.07, 0.2, 0.87], [3.42, 8.11, 10.11]], "O": [[4.73, 5.59, 4.1], [9.9, 0.05, 3.91], [3.15, 1.31, 7.33], [5.92, 0.94, 9.91], [9.49, 9.65, 6.33], [4.34, 2.97, 5.08], [3.37, 9.41, 5.56], [1.36, 8.6, 6.89], [7.95, 1.82, 4.4], [5.41, 6.82, 1.27], [5.74, 7.99, 6.17], [7.57, 5.75, 2.52], [3.17, 1.86, 9.99], [4.75, 6.57, 9.15], [6.16, 7.74, 3.72], [3.59, 9.61, 0.75], [4.05, 9.24, 8.64], [9.76, 4.53, 4.67], [2.86, 6.48, 6.36], [10.33, 7.67, 10.6], [7.77, 8.16, 0.14], [0.6, 2.42, 8.71], [1.0, 8.57, 3.57], [1.33, 10.19, 8.8], [0.98, 2.09, 0.87], [0.22, 6.86, 5.41], [4.31, 4.53, 1.49], [8.22, 7.03, 5.42], [4.29, 1.75, 1.88], [6.35, 9.9, 2.07], [8.41, 2.43, 9.75], [7.28, 5.24, 10.22], [8.86, 1.82, 7.3], [8.97, 0.67, 1.51], [3.06, 3.99, 7.56], [0.17, 4.63, 7.32], [2.3, 3.19, 2.92], [7.26, 9.92, 4.86], [9.27, 10.25, 9.39], [10.03, 2.89, 2.77], [8.2, 4.69, 7.6], [5.07, 0.6, 4.41], [7.29, 3.2, 1.84], [6.19, 2.0, 7.45], [2.44, 7.21, 1.13], [2.26, 5.93, 3.74], [7.26, 7.08, 8.25], [2.1, 0.43, 3.21], [0.66, 10.07, 1.16], [3.64, 8.26, 3.39], [6.94, 9.85, 7.83], [1.78, 3.87, 5.31], [2.17, 4.5, 10.61], [8.76, 8.75, 2.64], [1.97, 6.65, 9.23], [9.93, 5.08, 9.94], [5.39, 5.23, 6.65], [9.89, 7.25, 7.98], [0.11, 5.41, 1.99], [7.02, 4.29, 4.93], [0.71, 1.36, 5.85], [5.03, 3.91, 9.34]], "Sn": [[2.78, 9.97, 7.39], [7.07, 7.85, 1.97], [7.6, 0.81, 8.69], [3.81, 6.38, 2.47], [0.83, 6.08, 0.3], [0.26, 1.0, 2.4], [2.23, 9.23, 2.12], [8.71, 6.78, 9.69], [3.56, 1.71, 3.75], [10.4, 9.25, 8.07], [2.9, 2.94, 1.0], [6.28, 4.86, 1.22], [3.36, 5.17, 9.14], [6.36, 6.25, 5.09], [0.82, 4.46, 3.56], [2.11, 7.75, 4.99], [3.59, 4.77, 5.6], [9.47, 0.92, 5.66], [4.66, 1.96, 8.68], [9.59, 3.52, 8.58], [6.33, 5.29, 8.41], [5.24, 9.29, 4.65], [8.28, 3.79, 3.52], [1.54, 2.74, 6.99], [7.91, 10.65, 3.11], [9.46, 5.74, 6.28]]}}, "density": {"method": "The volume that VASP's r²SCAN+rVV10 gave after the learned potential's quench.", "known_error": "It was 4% from the measured density (root mean square) in 45 oxide glasses and dense films.", "g_per_cm3": 5.91}, "thermal_conductivity": {"method": "Calculated by the harmonic theory of Allen and Feldman, in r²SCAN+rVV10 without spin, by our plane-wave PAW DFT code. That relaxed the cell's atoms again at its volume, to 0.003 eV/Å, and found its force constants by perturbation theory, at 500 eV and Γ. They were interpolated to 4×4×4 wavevectors, with the long-ranged forces of the Born charges. A mode's diffusivity sums its couplings to the others by the heat flux, and we gave that sum's delta function a Gaussian's standard deviation of 1.2 meV, which is four spacings of the lower half of the modes. The modes have Bose–Einstein statistics, and the structure is frozen at every temperature. Anharmonicity, the long free paths of sound waves, any electrons' heat and a film's interfaces are left out.", "known_error": "It usually reads low, and it failed its check on films. For about 55 bulk oxide glasses at room temperature, it gave a median 0.8 of the measured value, and 0.65 to 1.1 for eight in ten. About a quarter of those were measured as diffusivities, which we multiplied by our own heat capacities. For 19 oxide and nitride films the median was 0.8 too, but that range was 0.5 to 1.6, and it predicted the changes between one laboratory's films no better than assuming none. In–Zn and In–Ga–Zn oxides read 0.45 to 0.75, and no oxide of Hf or Zr could be checked. Other temperatures are nearly unchecked, and the cold values can be much lower still, as Si₃N₄'s was at 100 K.", "at_300_k_w_per_m_k": 0.843, "along_x_y_and_z_at_300_k_w_per_m_k": [0.913, 0.794, 0.822], "by_temperature_w_per_m_k": {"100 K": 0.43, "150 K": 0.59, "200 K": 0.705, "250 K": 0.786, "300 K": 0.843, "400 K": 0.913, "500 K": 0.952, "600 K": 0.975}}, "dielectric_response": {"method": "Perturbation theory in r²SCAN+rVV10 by our DFT code, on a shifted 2×2×2 mesh, with the ions' part from the harmonic modes at Γ. One soft mode can dominate that part in a cell.", "known_error": "These weren't themselves checked against measurements. In 356 oxide cells both constants were a median 2% above those of a method in VASP, whose static constant erred by about 25% against measured oxides. That one was 1.6 to 1.8 times too high for five of nine films with much La or Zr, and only 0.4 to 0.6 of the four highest measured constants, those of Nb₂O₅, SrTa₂O₆, LaLuO₃ and a bismuth borate.", "electronic_dielectric_constant": 3.93, "static_dielectric_constant": 13.5, "mean_born_charges_e": {"Mg": 2.18, "O": -2.02, "Sn": 3.98}}, "notes_on_the_results": {"remarks": ["1 of the 6 melts showed Bragg peaks at first, and ended amorphous only when cooled again, faster."]}, "run_times": ["r²SCAN+rVV10 relaxation, perturbation theory with a field and Allen–Feldman sums in our DFT code (98 atoms): 536 s on 16 vCPUs (AMD EPYC)."]}